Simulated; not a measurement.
{"material": "amorphous Si₂Tb₂O₇ on monolayer WSe₂", "family": "amorphous insulators on monolayer channels", "design": {"channel": "WSe2", "host": "Si", "guest": "Tb", "share": 0.5, "nitrogen": 0}, "what": "one periodic stack of amorphous Si₂Tb₂O₇ and monolayer WSe₂, with two interfaces", "formula": "Tb22W12H8O81Se24Si22", "method": "A stack is periodic, with one perfect trigonal prismatic sheet of 12 formula units between the two faces of a film of the insulator. The film was melted and quenched alone by the learned potential PET-MAD, with every mass set to 25 u, and four hydrogens on each face, which extra anions balance (two H₂O in an oxide). Restraints kept it within 21 Å, the anions apart, and each hydrogen on an anion near its face. That potential, with D3's dispersion, laid the sheet on the film and set the stack's height. Then r²SCAN+rVV10 relaxed its atoms for up to about eight steps at Γ, and r²SCAN at one other k-point lined up the sheet and the film's middle by the potentials at their atoms. The insulator's edges are medians over 6 cells of the glass alone, which PET-MAD quenched and r²SCAN relaxed. They are from PBE0 with 1/ε∞ of exact exchange, in one snapshot of PET-MAD's zero-point and 300 K vibrations. The sheet is cut from the 2H crystal, as r²SCAN+rVV10 relaxes that. Its edges are the free sheet's in HSE06, each moved as spin–orbit coupling moves r²SCAN's. The code is our DFT code, but for the crystal, the spin–orbit shifts and the glass's ε∞, which are VASP's.", "check_against_measurements": {"summary": "This method failed its check, against 20 barriers for holes by photoemission on MoS₂ and WS₂ of one or more layers. A change of insulator was 1.31 eV off (root mean square), where 0.5 was allowed and predicting no change gives 1.28. The values were 1.0 eV off, and the worst, one each of TiO₂ and ZnO, 2.5 eV. Three changes of channel on silica were 0.95 eV off, against 0.57. Six conduction edges by internal photoemission were from 0.4 eV too low to 1.4 eV too high. These figures are from before hydrogen was tethered to the anions in the melt. The channel's gap, which the barrier for electrons subtracts, is unchecked, as are the density, the permittivity and the bonds.", "properties": {}}, "known_limit": "Where our DFT code holds a lanthanide's 4f shell in the core, it uses pslibrary's PAW files with an added f projector. That projector was set by agreement with VASP, so a repeat in VASP isn't wholly independent.", "caveats": ["The barriers rest on the dipoles of the film's faces, which the potential and the assumed amount of hydrogen set, and the standard errors leave that out. The potential feels no long-range field, and nothing keeps a film unpolarised. So a stack's barriers are for the film's middle, between faces whose own can differ by 2 eV. An insulator that is grown on a sheet may meet it quite differently, and its screening of the sheet's gap isn't included.", "A stack has a gap if r²SCAN gives it over 0.3 eV at its one k-point. The others are averaged in, and the mean is unsound if they are the majority.", "The learned potential treated Tb as Y. DFT has Tb with its 4f shell in the core, so the edges leave out any 4f levels.", "By our own rule, a cell is partly crystallised if its cations' strongest Bragg peak is over half a perfect crystal's. Glassy ones have 0.15 to 0.4 of it, and some lie between.", "The hybrid's gaps of these glasses can miss those of real films by about 2 eV either way. Silica's is 9.9 eV against a measured 8.9 (Afanas'ev and Stesmans, 2000).", "The quick quench leaves defects in some films, such as molecules of water, or silicon with under four anions."], "against_photoemission": "This very pair wasn't compared. In the check's SiO₂ on multilayer WSe₂, the insulator's conduction edge over the channel's valence edge is 0.41 eV below one group's measured value. This design may miss by another amount.", "this_stack": {"electron_barrier_ev": 2.529, "hole_barrier_ev": 2.954, "r2scan_gap_at_one_k_point_ev": 2.291}, "mean_of_all_stacks": {"electron_barrier_ev": 2.011, "hole_barrier_ev": 3.469, "percent_with_a_gap": 100.0}, "partly_crystallised": false, "strongest_bragg_peak_of_the_cations": 0.206, "closest_pair_across_without_hydrogen": {"atoms": "Se–O", "angstrom": 3.0}, "hydrogens_on_no_anion": 0, "quench_ps": 15.0, "structure_from_learned_potential": {"lattice_angstrom": [[11.424, 0.0, 0.0], [-5.712, 9.894, 0.0], [0.0, 0.0, 25.755]], "sites_fractional": [["W", 0.1842, 0.6746, 0.0643], ["Se", 0.8497, 0.3404, 0.9998], ["Se", 0.85, 0.3406, 0.1291], ["W", 0.3502, 0.0081, 0.0641], ["Se", 0.0159, 0.674, 0.0005], ["Se", 0.0164, 0.6736, 0.1283], ["W", 0.1835, 0.1744, 0.0642], ["Se", 0.8495, 0.8407, 1.0], ["Se", 0.8499, 0.8414, 0.1289], ["W", 0.3493, 0.5063, 0.0646], ["Se", 0.0162, 0.174, 0.9997], ["Se", 0.0167, 0.1744, 0.129], ["W", 0.5168, 0.842, 0.065], ["Se", 0.1833, 0.5071, 0.9998], ["Se", 0.1832, 0.5079, 0.1285], ["W", 0.5163, 0.3409, 0.0645], ["Se", 0.1832, 0.0076, 0.9995], ["Se", 0.184, 0.0083, 0.1285], ["W", 0.6838, 0.6738, 0.0649], ["Se", 0.35, 0.3408, 0.9996], ["Se", 0.3494, 0.3402, 0.1292], ["W", 0.8495, 0.0076, 0.0645], ["Se", 0.5168, 0.6741, 0.0015], ["Se", 0.5162, 0.674, 0.1292], ["W", 0.683, 0.1742, 0.0645], ["Se", 0.3509, 0.8412, 0.9998], ["Se", 0.3492, 0.8414, 0.1291], ["W", 0.8483, 0.506, 0.0645], ["Se", 0.5169, 0.1747, 0.9997], ["Se", 0.5162, 0.1741, 0.1291], ["W", 0.0166, 0.842, 0.0644], ["Se", 0.6831, 0.5074, 0.9998], ["Se", 0.6829, 0.5069, 0.1293], ["W", 0.0162, 0.3405, 0.0644], ["Se", 0.683, 0.0075, 0.9999], ["Se", 0.6834, 0.0083, 0.1293], ["Tb", 0.2123, 0.852, 0.4451], ["Tb", 0.8664, 0.7373, 0.3886], ["Si", 0.8937, 0.0603, 0.7478], ["Tb", 0.2406, 0.82, 0.5854], ["O", 0.0203, 0.8686, 0.2279], ["O", 0.4716, 0.1499, 0.5425], ["O", 0.0253, 0.2047, 0.6367], ["O", 0.014, 0.7673, 0.3207], ["Si", 0.776, 0.8091, 0.6975], ["Si", 0.5911, 0.1848, 0.7818], ["Si", 0.3837, 0.2634, 0.7518], ["O", 0.476, 0.4459, 0.5591], ["O", 0.1299, 0.8669, 0.7691], ["Si", 0.0846, 0.4968, 0.2933], ["O", 0.6088, 0.7812, 0.4055], ["O", 0.9754, 0.3588, 0.4412], ["O", 0.0546, 0.9311, 0.4269], ["Tb", 0.9179, 0.5425, 0.6466], ["Tb", 0.4053, 0.6574, 0.7079], ["O", 0.2052, 0.5998, 0.5949], ["O", 0.8289, 0.9239, 0.5032], ["O", 0.1104, 0.031, 0.3105], ["O", 0.7941, 0.1818, 0.6372], ["Tb", 0.5737, 0.4485, 0.6335], ["O", 0.1783, 0.6872, 0.8872], ["O", 0.0188, 0.0432, 0.7692], ["O", 0.6731, 0.3965, 0.3205], ["O", 0.0135, 0.7372, 0.6056], ["O", 0.4301, 0.5764, 0.7886], ["O", 0.8652, 0.7999, 0.7474], ["Tb", 0.5468, 0.1564, 0.4598], ["O", 0.5415, 0.7089, 0.8791], ["O", 0.9314, 0.2127, 0.7325], ["O", 0.0226, 0.6277, 0.7236], ["O", 0.7521, 0.52, 0.6975], ["Tb", 0.2245, 0.1165, 0.3812], ["O", 0.2895, 0.6766, 0.3949], ["Tb", 0.1915, 0.4388, 0.4154], ["O", 0.1799, 0.2464, 0.4346], ["O", 0.5806, 0.7099, 0.5142], ["O", 0.6606, 0.6085, 0.3549], ["O", 0.8324, 0.973, 0.6941], ["O", 0.2326, 0.6318, 0.2918], ["O", 0.3295, 0.1309, 0.4689], ["Si", 0.7379, 0.7623, 0.5046], ["O", 0.4903, 0.1229, 0.3048], ["O", 0.2916, 0.9646, 0.37], ["O", 0.1912, 0.4524, 0.8295], ["O", 0.2252, 0.4475, 0.7312], ["Tb", 0.6544, 0.2203, 0.5872], ["O", 0.0706, 0.4063, 0.3445], ["Tb", 0.0542, 0.0683, 0.4891], ["Si", 0.5448, 0.9104, 0.5825], ["O", 0.2308, 0.6848, 0.7747], ["O", 0.4284, 0.5224, 0.4187], ["O", 0.2982, 0.1832, 0.7027], ["Tb", 0.4019, 0.055, 0.6779], ["O", 0.4465, 0.6383, 0.3296], ["Si", 0.1027, 0.9031, 0.283], ["O", 0.283, 0.033, 0.6075], ["O", 0.7677, 0.9989, 0.79], ["O", 0.4428, 0.2595, 0.3763], ["O", 0.4456, 0.5528, 0.6524], ["O", 0.1993, 0.9293, 0.523], ["O", 0.653, 0.037, 0.5481], ["O", 0.6276, 0.7385, 0.7221], ["Si", 0.544, 0.635, 0.377], ["Tb", 0.0476, 0.4638, 0.7619], ["Si", 0.1538, 0.5591, 0.5348], ["O", 0.9803, 0.9573, 0.5859], ["O", 0.9486, 0.1895, 0.5194], ["Tb", 0.8317, 0.0377, 0.5828], ["O", 0.996, 0.4378, 0.5384], ["Si", 0.6202, 0.9933, 0.7904], ["Tb", 0.4586, 0.7656, 0.4597], ["O", 0.2688, 0.8229, 0.6906], ["Si", 0.6805, 0.4665, 0.7524], ["O", 0.9666, 0.5329, 0.3012], ["O", 0.4406, 0.1667, 0.7774], ["O", 0.6035, 0.3767, 0.4705], ["Tb", 0.4228, 0.6002, 0.5735], ["O", 0.6201, 0.1086, 0.8304], ["O", 0.6268, 0.8469, 0.6106], ["Si", 0.0303, 0.9148, 0.7423], ["O", 0.4272, 0.8658, 0.321], ["Si", 0.3084, 0.089, 0.5373], ["O", 0.065, 0.9416, 0.6829], ["Si", 0.5606, 0.2507, 0.3457], ["O", 0.3036, 0.3031, 0.7936], ["Si", 0.9171, 0.3049, 0.4988], ["Si", 0.2847, 0.4342, 0.7869], ["O", 0.8019, 0.7488, 0.6457], ["Tb", 0.1597, 0.1209, 0.6326], ["Si", 0.1657, 0.7578, 0.7389], ["Si", 0.3514, 0.7057, 0.3349], ["O", 0.5466, 0.2514, 0.6511], ["O", 0.7078, 0.5623, 0.8014], ["O", 0.4185, 0.7982, 0.549], ["Tb", 0.6475, 0.7118, 0.8065], ["O", 0.4277, 0.9345, 0.4551], ["O", 0.9634, 0.514, 0.8361], ["O", 0.2523, 0.9201, 0.2714], ["O", 0.7039, 0.3397, 0.7723], ["O", 0.4758, 0.9658, 0.6232], ["O", 0.5095, 0.8398, 0.7969], ["O", 0.9876, 0.4102, 0.6774], ["O", 0.1566, 0.6875, 0.5072], ["O", 0.5921, 0.0718, 0.7403], ["O", 0.7639, 0.2802, 0.5027], ["O", 0.8066, 0.7101, 0.5514], ["O", 0.7534, 0.4497, 0.5894], ["O", 0.5198, 0.402, 0.7354], ["Si", 0.3687, 0.969, 0.3166], ["O", 0.6611, 0.2248, 0.3841], ["Tb", 0.8704, 0.409, 0.3727], ["Tb", 0.4149, 0.3641, 0.4783], ["O", 0.2585, 0.5237, 0.5033], ["O", 0.0582, 0.4096, 0.2398], ["Si", 0.9362, 0.2538, 0.6673], ["Tb", 0.3362, 0.6784, 0.8479], ["O", 0.9035, 0.5787, 0.4188], ["O", 0.7576, 0.676, 0.4603], ["O", 0.2295, 0.1774, 0.5474], ["Tb", 0.7918, 0.5155, 0.4985], ["Si", 0.9132, 0.7975, 0.5974], ["H", 0.6575, 0.4737, 0.3285], ["H", 0.0004, 0.6738, 0.3093], ["H", 0.0061, 0.7871, 0.2112], ["H", 0.1112, 0.366, 0.2361], ["H", 0.8935, 0.5381, 0.8345], ["H", 0.0403, 0.5827, 0.8589], ["H", 0.1524, 0.7053, 0.9205], ["H", 0.5574, 0.7002, 0.9155]]}, "structure_after_r2scan": {"lattice_angstrom": [[11.424, 0.0, 0.0], [-5.712, 9.894, 0.0], [0.0, 0.0, 25.755]], "sites_fractional": [["W", 0.2027, 0.6858, 0.0652], ["Se", 0.8677, 0.352, 0.0], ["Se", 0.8676, 0.352, 0.1303], ["W", 0.3673, 0.0187, 0.0652], ["Se", 0.0338, 0.6858, 0.0014], ["Se", 0.0343, 0.6848, 0.1293], ["W", 0.2014, 0.1854, 0.0652], ["Se", 0.8675, 0.8524, 0.0003], ["Se", 0.8671, 0.8531, 0.1299], ["W", 0.3663, 0.5174, 0.0657], ["Se", 0.0344, 0.186, 0.0005], ["Se", 0.0344, 0.186, 0.1299], ["W", 0.5346, 0.8537, 0.0658], ["Se", 0.2017, 0.5192, 0.0001], ["Se", 0.2013, 0.5194, 0.1302], ["W", 0.5342, 0.3525, 0.0654], ["Se", 0.201, 0.0189, 0.0002], ["Se", 0.2015, 0.0193, 0.1302], ["W", 0.7024, 0.6854, 0.0656], ["Se", 0.3676, 0.3521, 0.0004], ["Se", 0.3672, 0.3515, 0.1305], ["W", 0.8669, 0.0189, 0.0651], ["Se", 0.5344, 0.6853, 0.0025], ["Se", 0.5344, 0.6854, 0.1303], ["W", 0.7015, 0.1859, 0.0652], ["Se", 0.3688, 0.8527, 0.0004], ["Se", 0.3675, 0.8527, 0.1306], ["W", 0.8663, 0.5171, 0.0652], ["Se", 0.5343, 0.1859, 0.0005], ["Se", 0.5343, 0.1854, 0.1301], ["W", 0.0344, 0.8538, 0.0654], ["Se", 0.7006, 0.5185, 0.0003], ["Se", 0.7012, 0.5185, 0.1305], ["W", 0.0345, 0.3533, 0.0652], ["Se", 0.7005, 0.0189, 0.0003], ["Se", 0.7015, 0.0199, 0.1304], ["Tb", 0.1974, 0.8398, 0.4432], ["Tb", 0.8579, 0.7299, 0.3868], ["Si", 0.8938, 0.0562, 0.7474], ["Tb", 0.2337, 0.818, 0.5838], ["O", 0.017, 0.861, 0.2267], ["O", 0.4603, 0.1455, 0.5392], ["O", 0.0153, 0.2028, 0.6349], ["O", 0.0105, 0.7614, 0.3196], ["Si", 0.7795, 0.8044, 0.6982], ["Si", 0.5888, 0.1818, 0.7777], ["Si", 0.3876, 0.2724, 0.7497], ["O", 0.4613, 0.4386, 0.5639], ["O", 0.1384, 0.8689, 0.7686], ["Si", 0.0776, 0.4895, 0.2921], ["O", 0.5934, 0.7722, 0.4068], ["O", 0.9684, 0.3544, 0.4415], ["O", 0.0457, 0.9248, 0.4242], ["Tb", 0.9165, 0.5371, 0.6443], ["Tb", 0.4111, 0.6695, 0.7114], ["O", 0.1903, 0.5942, 0.5956], ["O", 0.82, 0.9184, 0.504], ["O", 0.111, 0.0264, 0.3083], ["O", 0.7842, 0.1777, 0.6381], ["Tb", 0.5692, 0.4465, 0.6368], ["O", 0.178, 0.6946, 0.8867], ["O", 0.0194, 0.0406, 0.7693], ["O", 0.6622, 0.3875, 0.318], ["O", 0.0101, 0.7359, 0.6054], ["O", 0.4335, 0.5771, 0.7912], ["O", 0.8771, 0.798, 0.7444], ["Tb", 0.5294, 0.1539, 0.4547], ["O", 0.5464, 0.7295, 0.8793], ["O", 0.9285, 0.2076, 0.7321], ["O", 0.0272, 0.6286, 0.7216], ["O", 0.7568, 0.5203, 0.6978], ["Tb", 0.2192, 0.1115, 0.3806], ["O", 0.2782, 0.6724, 0.3954], ["Tb", 0.1832, 0.4324, 0.4156], ["O", 0.168, 0.2384, 0.4337], ["O", 0.5733, 0.7033, 0.5168], ["O", 0.6483, 0.6006, 0.3558], ["O", 0.8354, 0.9684, 0.6935], ["O", 0.2236, 0.627, 0.2918], ["O", 0.3133, 0.1229, 0.4673], ["Si", 0.7297, 0.7568, 0.5046], ["O", 0.4864, 0.1127, 0.3025], ["O", 0.2862, 0.9565, 0.3687], ["O", 0.1939, 0.4555, 0.8311], ["O", 0.2283, 0.4535, 0.7329], ["Tb", 0.6417, 0.2125, 0.586], ["O", 0.0652, 0.4004, 0.3437], ["Tb", 0.0449, 0.0597, 0.4879], ["Si", 0.5337, 0.9062, 0.5843], ["O", 0.2315, 0.6841, 0.7754], ["O", 0.4184, 0.5134, 0.4212], ["O", 0.3051, 0.2072, 0.6981], ["Tb", 0.3846, 0.0523, 0.6776], ["O", 0.4301, 0.623, 0.3318], ["Si", 0.1002, 0.8963, 0.2814], ["O", 0.2748, 0.0329, 0.6043], ["O", 0.7656, 0.9948, 0.7888], ["O", 0.4444, 0.2393, 0.3795], ["O", 0.4437, 0.5537, 0.6565], ["O", 0.1829, 0.9232, 0.5213], ["O", 0.6456, 0.0272, 0.5489], ["O", 0.6337, 0.734, 0.7245], ["Si", 0.5316, 0.6254, 0.3791], ["Tb", 0.0471, 0.4637, 0.7626], ["Si", 0.1429, 0.5519, 0.5354], ["O", 0.9771, 0.9558, 0.5866], ["O", 0.9362, 0.1834, 0.5196], ["Tb", 0.8242, 0.0328, 0.584], ["O", 0.9836, 0.4322, 0.5383], ["Si", 0.6176, 0.9899, 0.7863], ["Tb", 0.4448, 0.758, 0.4621], ["O", 0.2762, 0.8193, 0.6907], ["Si", 0.6873, 0.4694, 0.7533], ["O", 0.9581, 0.5234, 0.2999], ["O", 0.4389, 0.1664, 0.7712], ["O", 0.5898, 0.3744, 0.4724], ["Tb", 0.4152, 0.5988, 0.5784], ["O", 0.6118, 0.1015, 0.8266], ["O", 0.6038, 0.8361, 0.6163], ["Si", 0.0396, 0.9178, 0.7415], ["O", 0.4229, 0.8573, 0.3207], ["Si", 0.2967, 0.0824, 0.5356], ["O", 0.0894, 0.9552, 0.6837], ["Si", 0.5593, 0.2393, 0.3435], ["O", 0.3062, 0.3053, 0.7934], ["Si", 0.9053, 0.2986, 0.4986], ["Si", 0.2868, 0.437, 0.7883], ["O", 0.799, 0.7468, 0.6444], ["Tb", 0.1598, 0.1316, 0.6305], ["Si", 0.1694, 0.757, 0.7383], ["Si", 0.3411, 0.6976, 0.3356], ["O", 0.5416, 0.2475, 0.6522], ["O", 0.7182, 0.5654, 0.8026], ["O", 0.4087, 0.7929, 0.5503], ["Tb", 0.6504, 0.7114, 0.8091], ["O", 0.4136, 0.928, 0.4568], ["O", 0.9639, 0.5213, 0.8356], ["O", 0.2488, 0.9111, 0.2699], ["O", 0.7036, 0.3375, 0.7718], ["O", 0.4668, 0.9726, 0.6203], ["O", 0.5068, 0.8355, 0.7905], ["O", 0.9818, 0.4055, 0.6788], ["O", 0.1489, 0.681, 0.5067], ["O", 0.5931, 0.0709, 0.7361], ["O", 0.752, 0.2743, 0.5009], ["O", 0.8039, 0.7071, 0.5503], ["O", 0.7447, 0.4456, 0.5888], ["O", 0.527, 0.4108, 0.7369], ["Si", 0.3632, 0.9596, 0.3155], ["O", 0.6624, 0.2169, 0.3812], ["Tb", 0.8676, 0.403, 0.3727], ["Tb", 0.3989, 0.3584, 0.4837], ["O", 0.2479, 0.5158, 0.5047], ["O", 0.0549, 0.4029, 0.2388], ["Si", 0.9269, 0.2493, 0.6678], ["Tb", 0.3361, 0.6815, 0.8488], ["O", 0.8984, 0.5753, 0.4182], ["O", 0.7497, 0.6721, 0.4596], ["O", 0.2231, 0.1771, 0.545], ["Tb", 0.7826, 0.5093, 0.4989], ["Si", 0.9102, 0.7954, 0.5962], ["H", 0.6439, 0.4617, 0.3272], ["H", 0.9957, 0.6684, 0.308], ["H", 0.9843, 0.77, 0.2148], ["H", 0.0952, 0.3466, 0.2377], ["H", 0.8939, 0.5456, 0.8337], ["H", 0.0401, 0.5898, 0.8586], ["H", 0.1529, 0.725, 0.9172], ["H", 0.5631, 0.7237, 0.9158]]}, "definitions": "The barrier for holes is the channel's valence edge less the insulator's, and that for electrons is the insulator's conduction edge less the channel's. By our own rule, the glass's valence edge passes over one filled level for every 20 anions, which in oxides usually puts it 0.2 to 0.7 eV under the highest, and with nitrogen can put it further. Its conduction edge passes over up to as many empty levels that are spread over fewer than ten atoms.", "run_times": ["r²SCAN and HSE06 on the channel in our DFT code, 2 runs (3 to 12 atoms): 24 to 45 s each on 16 vCPUs (AMD EPYC, Intel Xeon).", "melt, quench and vibrations of the glass with PET-MAD, 6 runs (110 atoms): 1,655 to 3,302 s each on 4 vCPUs (AMD EPYC).", "r²SCAN relaxation of the glass in our DFT code, 6 runs (110 atoms): 213 to 869 s each on 16 vCPUs (AMD EPYC, Intel Xeon).", "levels of the glass in our DFT code, once with HSE06 and twice with dielectric-dependent PBE0, 6 runs (110 atoms): 219 to 631 s each on 16 vCPUs (AMD EPYC, Intel Xeon).", "melt and quench of the film with PET-MAD, 16 runs (133 atoms): 853 to 1,870 s each on 4 vCPUs (AMD EPYC, Intel Xeon).", "relaxation of the sheet on the film with PET-MAD and D3, 16 runs (169 atoms): 360 to 782 s each on 4 vCPUs (AMD EPYC).", "r²SCAN+rVV10 relaxation of the stack in our DFT code, 16 runs (169 atoms): 88 to 264 s each on 16 vCPUs (AMD EPYC, Intel Xeon)."]}